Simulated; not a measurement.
{"formula": "YSeF", "space_group": "P2_1/m", "property": "surface energy and band edges", "of": {"face": "(0 1 2)", "termination": "F, with Se at 0.45 Å beneath it as cut"}, "method": {"name": "r²SCAN on a slab, with HSE06 for the band edges that are marked so", "program": "dft", "known_error": "In our tests on ten faces, ionisation energies were on average 0.4 eV off in HSE06 and 0.8 in r²SCAN, and up to 1.1 and 1.7 too low (MgO), and seven faces' affinities 0.3 and 0.4 eV off on average, and up to 0.9 and 1.2; the surface energy is untested."}, "notes": ["The cut breaks 5.3 Y–F (2.27 to 2.37 Å) and 5.3 Y–Se (2.85 to 2.94 Å) bonds per nm², for the two new faces together.", "The slab is bare and stoichiometric. A learned potential (PET-OMat) chose its cut and starting positions, from which r²SCAN relaxed it, with its middle held. A reconstruction may have been missed.", "The remaining notes are on the crystal's structure and ground state.", "The gap in r²SCAN is typically 20 to 30% too narrow, by our tests."], "structure": {"cell": {"a": 9.982, "b": 4.086, "c": 13.033, "beta": 104.73}, "sites": [["Y", "2e", 0.0389, 0.25, 0.3799], ["Y", "2e", 0.377, 0.25, 0.8864], ["Y", "2e", 0.5443, 0.25, 0.3726], ["Y", "2e", 0.8831, 0.25, 0.8609], ["Se", "2e", 0.1602, 0.25, 0.9885], ["Se", "2e", 0.3289, 0.25, 0.4819], ["Se", "2e", 0.5868, 0.25, 0.7708], ["Se", "2e", 0.7579, 0.25, 0.2642], ["F", "2e", 0.0859, 0.25, 0.2062], ["F", "2e", 0.5503, 0.25, 0.0444], ["F", "2e", 0.9128, 0.25, 0.6935], ["F", "2e", 1.0189, 0.25, 0.5501]], "relaxed_in": "r²SCAN", "starting_structure": "a calculated one from the Materials Project", "slab": {"atoms": 120, "thickness_A": 17.1, "surface_cell": {"a": 9.98, "b": 15.38, "gamma": 102.4}}}, "values": {"surface_energy_J_per_m2": 0.56, "ionisation_energy_eV": 5.96, "electron_affinity_eV": 3.39, "ionisation_energy_hse06_eV": 6.26, "electron_affinity_hse06_eV": 3.2, "gap_at_face_eV": 2.57, "tensile_surface_stress_averaged_over_directions_N_per_m": 1.3, "outer_atoms_move_out_from_slab_middle_A": {"F": {"least": -0.16, "greatest": -0.03}}}, "ground_state": {"method": "r²SCAN", "program": "dft", "energy_above_hull_meV_per_atom": 12, "magnetic_order": "none"}, "run_times": {"this_property": ["The learned potential PET-OMat, first guess at the structure, which DFT may not use (24 atoms): 10 s on 4 vCPUs (Intel Xeon).", "The learned potential PET-OMat, screening and relaxations of candidate slabs, 3 runs (at most 128 atoms): from 1.9 min (1 face) to 6.3 min (13 faces) on 16 vCPUs (AMD EPYC), summing to 12 min.", "r²SCAN relaxation in a fixed cell, 6 runs (cell with vacuum): from 35 s (48 atoms, 8 k-points, 4 steps) to 1.8 min (120 atoms, 4 k-points, 6 steps) on 16 vCPUs (AMD EPYC), summing to 6.9 min.", "r²SCAN single point, 13 runs: from 10 s (24 atoms, 48 k-points) to 9.7 min (144 atoms, 35 k-points, cell with vacuum) on 16 vCPUs (AMD EPYC), summing to 22 min.", "r²SCAN single point, 4 runs: from 20 s (24 atoms, 30 k-points) to 39 s (48 atoms, 3 k-points, cell with vacuum) on 4 vCPUs (AMD EPYC), summing to 1.9 min.", "r²SCAN single point with band energies, 3 runs (cell with vacuum): from 84 s (72 atoms, 10 k-points, bands at 21 k-points) to 4.2 min (120 atoms, 6 k-points, bands at 14 k-points) on 16 vCPUs (AMD EPYC), summing to 7.3 min.", "r²SCAN single point with band energies (24 atoms, 18 k-points, bands at 1 k-point): 16 s on 4 vCPUs (AMD EPYC).", "HSE06 single point with band energies (24 atoms, 18 k-points, bands at 2 k-points): 42 s on 16 vCPUs (AMD EPYC).", "HSE06 single point, 3 runs (cell with vacuum): from 50 s (48 atoms, 3 k-points) to 2.1 min (72 atoms, 2 k-points) on 16 vCPUs (AMD EPYC), summing to 3.8 min.", "Together these used 14 vCPU-hours.", "These runs were for 4 cuts of its faces together."]}}